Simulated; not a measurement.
{"formula": "Ti0.25Zn0.75NiSb", "space_group": "F-43m", "property": "random alloy", "of": {"alloy": "Ti1-xZnxNiSb", "x": 0.75}, "method": {"name": "r²SCAN on a special quasirandom cell of 60 atoms, at 0 K and without the entropy of mixing", "program": "The DFT code, and icet 4.0 for the arrangement", "known_error": "We have no test on such alloys, and in our tests on eight alloys of two metals, the mixing energy missed the measured or fitted one by 17 meV per atom on average, and by 48 in Cu–Au."}, "notes": ["The cell's spins were started in the antiferromagnetic order that was found for TiNiSb. No other start was tried, so a lower state may exist, and a real alloy's spins may be disordered. The mixing energy is taken from each end member's own lowest state, which for NiZnSb has no moments.", "The distances are means over each shared site's 4 nearest atoms."], "values": {"mixing_energy_meV_per_atom": -30.8, "interaction_parameter_eV_per_shared_site": -0.492, "formation_energy_eV_per_atom": -0.351, "net_spin_moment_μB_per_atom": 0.0, "density_g_per_cm3": 7.83, "volume_Å3_per_atom": 17.07, "volume_above_vegards_law_percent": 0.2, "mean_nearest_neighbour_distances_Å": {"Ti–Ni": 2.52, "Zn–Ni": 2.56}}, "structure": {"cell": {"a": 5.895}, "sites": [[{"Ti": 0.25, "Zn": 0.75}, "4a", 0, 0, 0], ["Ni", "4c", 0.25, 0.25, 0.25], ["Sb", "4b", 0.5, 0.5, 0.5]], "relaxed_in": "r²SCAN", "starting_structure": "one between the relaxed TiNiSb and NiZnSb, both begun in the structure of TiNiSb, which is a measured one from the Crystallography Open Database"}, "ground_state": {"method": "r²SCAN", "program": "dft", "energy_above_hull_meV_per_atom": 5}, "notes_on_the_results": {"notes": ["Among measured and predicted phases the hull is of NiZnSb (F-43m) and TiNi2ZnSb2 (P-4m2), and lies 36 meV per atom below the end members in this structure, from which the mixing energy is taken.", "The mixing energy takes the end members on the cell's own k-points, and would be −31.0 meV per atom with them on their usual meshes. In our tests on small cells of metals, the k-points left errors of up to 4 meV per atom in the mixing energy.", "The cell ended with next to no moment.", "The structure is the supercell's average, in TiNiSb's symmetry, and the atoms lie up to 0.07 Å from its sites. A learned potential took the relaxation's first steps, and DFT finished it.", "The formation energy is relative to hcp Zn, ω-Ti (lower in r²SCAN than its usual form), ferromagnetic fcc Ni and rhombohedral Sb."]}, "run_times": {"this_property": ["r²SCAN single point, 8 runs: from 4 s (3 atoms, 6×6×6 k-mesh, spin-polarised) to 20 s (6 atoms, 512 k-points, spin-polarised, light settings) on 4 vCPUs (AMD EPYC), summing to 78 s.", "r²SCAN single point (6 atoms, 2,048 k-points, spin-polarised): 18 s on 16 vCPUs (AMD EPYC).", "r²SCAN relaxation, 4 runs: from 8 s (3 atoms, 9×9×9 k-mesh, 4 steps) to 2.9 min (6 atoms, 2,048 k-points, spin-polarised, 5 steps) on 4 vCPUs, summing to 4.0 min.", "r²SCAN single point with band energies (6 atoms, 2,048 k-points, bands at 213 k-points, spin-polarised): 50 s on 4 vCPUs (Intel Xeon 6975P-C).", "r²SCAN single point with density of states (6 atoms, 196 k-points, 1,568-point k-mesh for the density of states, spin-polarised): 20 s on 4 vCPUs (AMD EPYC 9R45).", "r²SCAN+SOC single point with density of states (6 atoms, 196 k-points, 1,568-point k-mesh for the density of states): 4.8 min on 4 vCPUs (AMD EPYC 9R45).", "The learned potential PET-OMat, first guess at the structure, which DFT may not use (3 atoms): 10 s on 4 vCPUs (AMD EPYC).", "r²SCAN single point, 6 runs (3 atoms): from 6 s (1,024 k-points, light settings) to 1.7 min (2,000 k-points) on 4 vCPUs (Intel Xeon), summing to 2.4 min.", "r²SCAN single point, 2 runs: 2.6 min (6 atoms, 1,000 k-points, spin-polarised) and 3.6 min (60 atoms, 100 k-points) on 16 vCPUs.", "r²SCAN relaxation, 4 runs (3 atoms): from 7 s (7×7×7 k-mesh, 2 steps) to 19 s (16×16×16 k-mesh, 4 steps) on 4 vCPUs (Intel Xeon), summing to 43 s.", "r²SCAN relaxation, 2 runs (60 atoms, 48 k-points, spin-polarised, 4 steps): 14 to 18 min each on 16 vCPUs (Intel Xeon).", "r²SCAN single point with band energies (3 atoms, 1,024 k-points, bands at 145 k-points): 10 s on 4 vCPUs (Intel Xeon).", "The learned potential PET-OMat, relaxations of the shaken end members, with the choice of their supercell (60 atoms): 22 s on 4 vCPUs (Intel Xeon).", "icet and the learned potential PET-OMat, search for a special quasirandom structure, and its relaxation to start DFT from (60 atoms): 19 s on 4 vCPUs (Intel Xeon).", "Together these used 11 vCPU-hours.", "Of these, the runs added for a random alloy's supercell (methods run: r²SCAN, a learned potential) used 11 vCPU-hours.", "A calculation may also rest on runs that weren't added for it.", "Its runs, timed or not, include those on its pure end members."]}}